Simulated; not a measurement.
{"formula": "CsPN2", "space_group": "C2/c", "property": "relaxed structure and formation energy", "method": {"name": "r²SCAN", "program": "dft", "known_error": "On compounds other than oxides and halides in our tests, it missed measured formation enthalpies by 0.06 eV per atom and volumes by 1.6% on average. Its competing phases and elements may have used any of our builds. Put on one zero, their energies agreed within 0.13 meV per atom in nine of ten, but about one magnetic run in fifty ended in another state."}, "notes": ["A learned potential took the relaxation's first steps, and DFT finished it. No distortion of lower symmetry was looked for, except any that an order of spins or orbitals brings, so the crystal may be unstable against one.", "The hull is built from a list of measured and predicted phases of these elements, in the same method. Most of those were relaxed by a learned potential and then loosely by DFT, which in a few left the potential's cell as it was.", "The formation energy is relative to bcc Cs, black P (measured enthalpies usually start from red P or else from white P, which lies higher) and N₂ molecules.", "The gap in r²SCAN is typically 20 to 30% too narrow, by our tests."], "values": {"formation_energy_eV_per_atom": -0.683, "energy_above_hull_meV_per_atom": 0, "cohesive_energy_eV_per_atom": 4.09, "band_gap_eV": 3.99, "gap_is_direct": true, "least_direct_gap_eV": 3.99, "density_g_per_cm3": 4.02, "volume_Å3_per_atom": 19.82, "magnetic_order": "none", "dimensions_of_bonding": 3, "is_polar": false, "nearest_neighbours_Å": {"P–N": 1.66, "Cs–N": 3.29}, "neighbours": {"Cs": "8 N at 3.29 to 3.43 Å [2 more N at 4.09 Å]", "P": "4 N at 1.66 Å", "N": "2 P at 1.66 Å (86° apart) and 4 Cs at 3.29 to 3.43 Å"}, "shortest_distances_of_other_pairs_Å": {"Cs–P": 3.73, "Cs–Cs": 3.95}, "lowest_mixture_of_other_formulas": [{"formula": "Cs3P6N11", "space_group": "P4_132", "share_of_atoms": 0.833, "formation_energy_eV_per_atom": -0.765, "structure_is_from": "the Materials Project"}, {"formula": "Cs", "share_of_atoms": 0.104}, {"formula": "CsN2", "space_group": "Immm", "share_of_atoms": 0.062, "formation_energy_eV_per_atom": -0.231, "structure_is_from": "our own calculations"}], "energy_above_that_mixture_meV_per_atom": -31}, "structure": {"cell": {"a": 6.617, "b": 11.176, "c": 4.541, "beta": 109.17}, "sites": [["Cs", "4e", 0, 0.1555, 0.25], ["P", "4e", 0, 0.5011, 0.25], ["N", "8f", 0.1391, 0.4239, 0.0682]], "relaxed_in": "r²SCAN", "before_relaxation": {"source": "a calculated one from the Open Quantum Materials Database", "space_group": "C2/c", "cell": {"a": 6.588, "b": 11.102, "c": 4.558, "beta": 108.99}, "sites": [["Cs", "4e", 0, 0.1561, 0.25], ["P", "4e", 0, 0.5011, 0.25], ["N", "8f", 0.141, 0.4229, 0.0681]]}}, "notes_on_the_results": {"notes": ["Through its 4 N, P shares edges with 2 P. That count leaves out Cs.", "Learned potentials relaxed some other structures of this formula and put them higher, and DFT didn't calculate them. The nearest is in space group Fd-3m, and is estimated to lie about 180 meV per atom higher.", "The relaxed crystal is itself among the listed phases, one from OQMD.", "No moments survive from a start with parallel spins.", "The band gap is direct, at Γ. The valence bands are as high at a point near k = (0, 0.56, 0), to within 0.01 eV. Here k is in the reciprocal axes of the conventional cell."]}, "run_times": {"relaxation_and_ground_state": ["The learned potential PET-MAD, first guess at the structure, which DFT may not use (8 atoms): 13 s on 4 vCPUs (AMD EPYC).", "r²SCAN single point, 2 runs (8 atoms): 8 s (288 k-points) and 9 s (60 k-points, spin-polarised) on 4 vCPUs.", "r²SCAN relaxation (8 atoms, 60 k-points, 5 steps): 9 s on 4 vCPUs (AMD EPYC).", "r²SCAN single point with band energies, 2 runs (8 atoms, 60 k-points): 6 s (bands at 17 k-points) and 12 s (bands at 111 k-points) on 4 vCPUs (Intel Xeon 6975P-C).", "Together these used 3.8 vCPU-minutes."]}}